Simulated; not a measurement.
{"formula": "KClO4", "space_group": "F-43m", "property": "Bader charges", "method": {"name": "r²SCAN, with Bader's analysis of the density", "program": "our DFT code", "known_error": "In our tests on over 100 crystals, our DFT code's and VASP's mean charges of an element differed by 0.01 e in the median, and by about 0.3 e at most, in perchlorates, where our DFT code's match a calculation with all the electrons."}, "notes": ["A Bader charge is not an oxidation state: in a salt it's usually smaller, and in an alloy it also counts how the atoms share the space.", "Our own script averages the atoms' charges, and gives any maximum of the density on a bond between two like atoms of a non-metal or metalloid to those atoms.", "The remaining notes are on the crystal's structure and ground state.", "A real form can lie above another if it is made at high pressure or temperature. DFT can also misrank two forms, as r²SCAN puts rutile above anatase, and hcp Co above bcc.", "The gap in r²SCAN is typically 20 to 30% too narrow, by our tests."], "structure": {"cell": {"a": 7.459}, "sites": [["K", "4a", 0, 0, 0], ["Cl", "4b", 0.5, 0.5, 0.5], ["O", "16e", 0.3877, 0.3877, 0.3877]], "relaxed_in": "r²SCAN", "starting_structure": "a calculated one from the Materials Project"}, "values": {"mean_charges_e": {"K": 0.93, "Cl": 3.29, "O": -1.05}, "mean_basin_volumes_Å3": {"K": 21.7, "Cl": 5.6, "O": 16.8}}, "ground_state": {"method": "r²SCAN", "program": "our DFT code", "energy_above_hull_meV_per_atom": 86, "magnetic_order": "none"}, "notes_on_the_results": {"notes": ["The basins leave out 9% of the cell, where the density is under 0.001 electrons per bohr³.", "The remaining notes are on the crystal's structure and ground state.", "Another structure of this formula, a measured one (COD 9011079) in space group Pnma, lies 58 meV per atom below the crystal."]}, "run_times": {"this_property": ["Our DFT code, r²SCAN single point with Bader charges (6 atoms, 7×7×7 k-mesh): 6 s on 4 vCPUs (Intel Xeon)."]}}